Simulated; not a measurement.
{"formula": "Li16Ta2ON8", "space_group": "R-3", "property": "Seebeck coefficient against doping and temperature", "of": {"carriers": "holes"}, "method": {"name": "Boltzmann equation at a constant relaxation time, on r²SCAN's bands with spin–orbit coupling", "program": "The DFT code and BoltzTraP2 26.3.1", "known_error": "In our only tests with gaps over 1 eV in r²SCAN, on three oxides and TiCoSb, whose gaps reach 2.2 eV, it fell short of all 14 measured coefficients, typically by a third. Our checks add no k-points between the lines that a note describes, so a value can occasionally be off by several times what they show, above all where many bands cross near an edge, as in a supercell."}, "notes": ["Each mass is that of one parabolic band with as many holes and the same conductivity or Seebeck coefficient.", "The values without an axis are for grains of all orientations side by side.", "While one sign of carrier conducts, the coefficient depends on how the relaxation time changes with energy, and not on its length. The second set of values has scattering in proportion to the density of states, which in doped crystals missed measurements by more, nearly always falling short, and sometimes had the wrong sign.", "Doping only moves the Fermi level in the static crystal's bands, which is crude at 10²¹ per cm³. Phonon drag and polarons are left out, and whether the crystal can be so doped or so heated isn't calculated.", "The remaining notes are on the crystal's structure and ground state.", "The gap in r²SCAN is typically 20 to 30% too narrow, by our tests."], "caution": "Some of these results are doubtful; see the notes after them.", "structure": {"cell": {"a": 5.939, "c": 25.298}, "sites": [["Li", "6c", 0, 0, 0.0775], ["Li", "6c", 0, 0, 0.4174], ["Li", "18f", 0.0076, 0.3676, 0.3097], ["Li", "18f", 0.0239, 0.3898, 0.8085], ["Ta", "6c", 0, 0, 0.2494], ["O", "3a", 0, 0, 0], ["N", "6c", 0, 0, 0.3265], ["N", "18f", 0.0011, 0.3119, 0.2246]], "relaxed_in": "r²SCAN", "starting_structure": "a calculated one from the Materials Project"}, "values": {"net_doping_per_cm3": [1e+18, 1e+19, 1e+20, 1e+21], "seebeck_coefficient_microvolt_per_K": {"300 K": [769, 571, 373, 177], "600 K": [827, 629, 430, 232], "900 K": [865, 666, 468, 270]}, "seebeck_coefficient_with_scattering_by_density_of_states_microvolt_per_K": {"300 K": [732, 534, 336, 146], "600 K": [807, 608, 410, 214], "900 K": [854, 655, 457, 261]}, "seebeck_coefficient_by_axis_microvolt_per_K": {"a": {"300 K": [774, 575, 378, 184], "600 K": [834, 636, 437, 239], "900 K": [870, 672, 474, 276]}, "c": {"300 K": [764, 566, 367, 169], "600 K": [819, 620, 422, 223], "900 K": [857, 658, 460, 262]}}, "conductivity_over_relaxation_time_1e18_per_ohm_m_s": {"300 K": [0.0058, 0.058, 0.57, 5.2], "600 K": [0.0035, 0.035, 0.35, 3.2], "900 K": [0.0025, 0.025, 0.25, 2.4]}, "conductivity_over_relaxation_time_by_axis_1e18_per_ohm_m_s": {"a": {"300 K": [0.0046, 0.046, 0.45, 4.1], "600 K": [0.0029, 0.029, 0.29, 2.7], "900 K": [0.0022, 0.022, 0.22, 2.1]}, "c": {"300 K": [0.0082, 0.082, 0.81, 7.2], "600 K": [0.0047, 0.047, 0.46, 4.3], "900 K": [0.0033, 0.033, 0.32, 3.1]}}, "fermi_level_below_the_valence_band_top_eV": {"300 K": [-0.18, -0.12, -0.06, 0.01], "600 K": [-0.41, -0.29, -0.17, -0.05], "900 K": [-0.66, -0.48, -0.3, -0.12]}, "conductivity_mass_in_electron_masses": {"300 K": [4.9, 4.9, 4.9, 5.5], "600 K": [8.0, 8.0, 8.1, 8.7], "900 K": [11, 11, 11, 12]}, "seebeck_mass_in_electron_masses": {"300 K": [8.5, 8.5, 8.4, 7.8], "600 K": [6.6, 6.6, 6.6, 6.3], "900 K": [5.9, 5.9, 5.9, 5.7]}, "highest_power_factor_over_relaxation_time_1e10_W_per_m_K2_s": {"300 K": 16, "600 K": 18, "900 K": 17}, "doping_at_that_power_factor_per_cm3": {"300 K": 9e+20, "600 K": 1e+21, "900 K": 1e+21}, "seebeck_coefficient_at_that_power_factor_microvolt_per_K": {"300 K": 187, "600 K": 232, "900 K": 270}, "gap_of_these_bands_eV": 3.94}, "ground_state": {"method": "r²SCAN", "program": "dft", "energy_above_hull_meV_per_atom": 0, "magnetic_order": "none"}, "notes_on_the_results": {"notes": ["The bands have a gap of 3.94 eV, against a gap of 3.95 eV without spin–orbit coupling.", "Within 0.3 eV of their top, the valence bands have maxima at a point near k = (0.5, −0.24, 1.36) (6 valleys), at a point near k = (0.65, −0.36, 0.47) (2 valleys, 0.05 eV lower), at a point near k = (0.32, −0.19, 1.47) (6 valleys, 0.18 eV lower), at the zone-boundary point k = (0, 0, 1.5) (one valley, 0.21 eV lower) and further off at other points. Here k is in the reciprocal axes of the conventional cell. Valleys with a barrier of under 15 meV between them count as one. Where two bands cross, the interpolation can make the crossing look like a valley.", "The sums count the calculated bands' states within 1.2 eV of the band edges, with BoltzTraP2's limit on the Fermi function's argument (fd._FD_XMAX) set to 60. For the second set, our script finds the mean squared velocity at each energy in bins of 0.005 meV, on up to eight randomly shifted k-meshes.", "BoltzTraP2 interpolated the bands from 626 k-points that symmetry leaves distinct, and misses further points near the edges by about 1 meV. The crystal's lattice planes lie up to 8.4 Å apart, so each k-point near a band edge was put on a line of 16 across the zone, at right angles to those planes. As a check, the sums were repeated with lines of half as many, and with a Fourier series that is smoother from one line to the next, each time with other random shifts. That changes the given tables of Seebeck coefficients and conductivities by 1% or less, with a coefficient's size taken as at least 86 μV/K and at most 500.", "The highest power factor is sought among the dopings of 10¹⁷ to 10²¹ per cm³ that give the coefficient the carriers' own sign, and leave the Fermi level within 0.5 eV of the gap. At 600 and 900 K it is still rising at one of those limits."]}, "run_times": {"this_property": ["r²SCAN+SOC single point with band energies, 3 runs (27 atoms, 49 k-points): from 17 s (bands at 35 k-points) to 65 s (bands at 181 k-points) on 16 vCPUs (Intel Xeon), summing to 2.2 min.", "r²SCAN+SOC single point with band energies, 2 runs (27 atoms, 49 k-points, bands at 210 k-points): 3.2 to 3.6 min each on 16 vCPUs (Intel Xeon).", "BoltzTraP2, band interpolation and Boltzmann transport, 3 runs (27 atoms, 15 bands): from 17 s (626 irreducible k-points) to 25 s (390 irreducible k-points) on 4 vCPUs (AMD EPYC), summing to 60 s.", "BoltzTraP2, band interpolation and search for valleys (27 atoms, 15 bands, 212 irreducible k-points): 3 s on 4 vCPUs (AMD EPYC).", "Together these used 2.5 vCPU-hours."]}}